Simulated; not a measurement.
{"material": "amorphous Ba₀.₈Be₀.₂O₁ on GaN", "family": "amorphous insulators on GaN and silicon carbide", "design": {"channel": "GaN", "host": "Ba", "guest": "Be", "share": 0.2, "nitrogen": 0}, "what": "one cell of amorphous Ba₀.₈Be₀.₂O₁", "formula": "Ba40Be10O50", "method": "Quenched from the melt with the learned potential PET-MAD, which also gave the vibrations, and relaxed with its cell in r²SCAN (our DFT code). The gap with vibrations is from one snapshot, so its difference from the gap at rest is noisy. A gap is at Γ. It passes over one filled level for every 20 anions, and up to as many empty ones that are spread over fewer than ten atoms. Our DFT code is version 0.2.0, and VASP is version 6.6.1, in our patched build r10. PET-MAD gives forces in two ways, as the gradient of its energy and by a quicker direct prediction, which needn't agree with it. This cell was quenched with the gradient, and the glasses in the method's own check against measurements with the direct forces. The optical permittivity is from r²SCAN in VASP.", "check_against_measurements": {"summary": "Barriers for holes were compared with 18 photoemission values from three groups, mostly of simple oxides on GaN. A change of insulator within one group's values was 0.63 eV off, against 1.03 eV for predicting no change, but among the metal oxides alone it was hardly better than predicting no change. Barriers for electrons failed the same check (1.6 eV off, no better than no change), and oxynitrides, the interface's own dipole and the other properties are unchecked.", "properties": {"barrier for holes": {"bar": "missed, with an error in a change of 0.63 eV, where 0.5 was allowed and predicting no change gives 1.03", "least_change_taken_as_resolved": "0.65 eV"}}, "failed": {"barrier for electrons": "an error in a change of 1.63 eV, against a bar of 0.50 and 1.60 for predicting no change"}}, "known_limit": "Against 12 measured cases on GaN and SiC, ten of this method's conduction edges were within about 0.8 eV, as often high as low. MgO's was about 3 eV too low, and that of an oxide of Al and Ti 1.5 eV too high. So a change in the barrier for electrons between insulators was no better than predicting none.", "caveats": ["By our own rule, a cell is partly crystallised if its cations' strongest Bragg peak is over half a perfect crystal's. Glassy ones have 0.15 to 0.4 of it, and some lie between.", "The hybrid's gaps of these glasses can miss those of real films by about 2 eV either way. Silica's is 9.9 eV against a measured 8.9 (Afanas'ev and Stesmans, 2000), and MgO's barriers on GaN are 2.3 eV for holes and 0.1 for electrons, against a measured 1.2 and 2.8 (Supardan and colleagues, 2019)."], "quench_ps": 13.8, "partly_crystallised": false, "density_g_cm3": 4.759, "optical_permittivity_zz": 3.344, "gap_ev": {"r2scan": 2.047, "hse06": 2.857, "dielectric_dependent_pbe0": 3.934, "dielectric_dependent_pbe0_with_vibrations": 3.745}, "cations": {"Ba": {"anions_around": 4.975, "median_bond_angstrom": 2.659}, "Be": {"anions_around": 3.0, "median_bond_angstrom": 1.56}}, "largest_force_left_ev_angstrom": 0.082, "structure_from_learned_potential": {"lattice_angstrom": [[13.045, 0.0, 0.0], [0.0, 13.045, 0.0], [0.0, 0.0, 13.045]], "sites_fractional": [["Ba", 0.3509, 0.4307, 0.7928], ["Ba", 0.3141, 0.7674, 0.9438], ["O", 0.8708, 0.4675, 0.2424], ["Ba", 0.372, 0.0608, 0.9501], ["Ba", 0.8972, 0.8028, 0.9357], ["O", 0.804, 0.3286, 0.8508], ["Ba", 0.173, 0.3615, 0.0347], ["Ba", 0.4128, 0.1008, 0.3136], ["O", 0.5518, 0.2381, 0.8576], ["O", 0.2403, 0.0327, 0.2652], ["Ba", 0.5887, 0.9879, 0.52], ["O", 0.4923, 0.3372, 0.6892], ["Ba", 0.0065, 0.2001, 0.576], ["Ba", 0.9225, 0.2768, 0.272], ["O", 0.7273, 0.5436, 0.6601], ["Be", 0.472, 0.5183, 0.9665], ["O", 0.3649, 0.4741, 0.9942], ["Ba", 0.2023, 0.3036, 0.3371], ["Be", 0.5339, 0.2352, 0.7385], ["O", 0.5063, 0.5653, 0.3162], ["Ba", 0.6164, 0.2647, 0.4959], ["Ba", 0.3489, 0.55, 0.217], ["Ba", 0.9417, 0.9133, 0.6239], ["O", 0.5721, 0.1491, 0.6656], ["O", 0.1727, 0.3652, 0.7762], ["O", 0.8089, 0.2206, 0.5426], ["O", 0.6738, 0.0755, 0.9006], ["O", 0.3266, 0.0681, 0.7604], ["Ba", 0.8121, 0.9358, 0.3308], ["O", 0.2992, 0.5601, 0.6049], ["Ba", 0.8583, 0.4218, 0.5509], ["O", 0.9157, 0.0576, 0.4632], ["Ba", 0.3591, 0.1889, 0.5918], ["O", 0.1332, 0.8476, 0.5497], ["Ba", 0.615, 0.9459, 0.0671], ["Ba", 0.4779, 0.3199, 0.0725], ["Ba", 0.2243, 0.6825, 0.4494], ["Ba", 0.1612, 0.1574, 0.8116], ["Be", 0.6544, 0.5361, 0.5644], ["Ba", 0.3104, 0.9194, 0.6426], ["O", 0.0108, 0.3643, 0.4312], ["O", 0.5215, 0.9532, 0.2421], ["Ba", 0.8431, 0.1189, 0.0034], ["Ba", 0.7618, 0.1489, 0.7364], ["Ba", 0.8881, 0.5751, 0.7704], ["Ba", 0.3428, 0.8801, 0.1963], ["O", 0.6709, 0.4503, 0.4827], ["O", 0.4871, 0.8434, 0.9523], ["O", 0.7339, 0.9514, 0.6842], ["O", 0.6987, 0.8347, 0.4478], ["O", 0.4155, 0.292, 0.4218], ["O", 0.3654, 0.3479, 0.2301], ["O", 0.79, 0.2667, 0.1264], ["O", 0.0182, 0.5683, 0.5614], ["O", 0.0011, 0.3881, 0.9033], ["O", 0.8704, 0.9719, 0.8336], ["O", 0.9714, 0.3593, 0.7205], ["Ba", 0.4401, 0.4818, 0.4846], ["Ba", 0.1597, 0.0133, 0.4321], ["Be", 0.8159, 0.1258, 0.4695], ["O", 0.3874, 0.0302, 0.4858], ["Ba", 0.6663, 0.4695, 0.2763], ["O", 0.7919, 0.9942, 0.1448], ["O", 0.7174, 0.8345, 0.8526], ["O", 0.1845, 0.1892, 0.508], ["Be", 0.4475, 0.3218, 0.3105], ["Ba", 0.6295, 0.6846, 0.9531], ["Ba", 0.5509, 0.9511, 0.79], ["O", 0.283, 0.7701, 0.7645], ["Be", 0.0616, 0.378, 0.8], ["Be", 0.7711, 0.9216, 0.7931], ["O", 0.543, 0.1358, 0.0402], ["O", 0.5745, 0.4883, 0.0203], ["O", 0.2548, 0.929, 0.0288], ["O", 0.2463, 0.2, 0.9876], ["O", 0.3349, 0.7296, 0.3128], ["O", 0.0102, 0.062, 0.7193], ["O", 0.8135, 0.6173, 0.9388], ["Ba", 0.8382, 0.4364, 0.043], ["Ba", 0.6999, 0.7569, 0.6223], ["O", 0.5085, 0.8432, 0.6312], ["O", 0.5605, 0.3042, 0.2797], ["Be", 0.9725, 0.0315, 0.8277], ["O", 0.0872, 0.2662, 0.1769], ["Ba", 0.0083, 0.5397, 0.3524], ["O", 0.5699, 0.6177, 0.5506], ["Ba", 0.637, 0.4266, 0.8165], ["Ba", 0.6657, 0.1532, 0.2126], ["Ba", 0.529, 0.7443, 0.3849], ["Ba", 0.1466, 0.4327, 0.5732], ["O", 0.7218, 0.1029, 0.4001], ["O", 0.9523, 0.7549, 0.7617], ["O", 0.4859, 0.5764, 0.8623], ["O", 0.2064, 0.5094, 0.3577], ["Ba", 0.4392, 0.6727, 0.697], ["Be", 0.9133, 0.3486, 0.8279], ["O", 0.0225, 0.0698, 0.9261], ["Ba", 0.1196, 0.7032, 0.6828], ["Ba", 0.1327, 0.0754, 0.0985], ["Be", 0.5939, 0.1545, 0.9331]]}, "structure_after_r2scan": {"lattice_angstrom": [[13.283, 0.037, -0.061], [0.037, 13.238, 0.366], [-0.061, 0.366, 12.678]], "sites_fractional": [["Ba", 0.3463, 0.4391, 0.7856], ["Ba", 0.3127, 0.771, 0.9472], ["O", 0.869, 0.4662, 0.2391], ["Ba", 0.3726, 0.0519, 0.9585], ["Ba", 0.8893, 0.7872, 0.9342], ["O", 0.8064, 0.3324, 0.8392], ["Ba", 0.177, 0.3543, 0.0324], ["Ba", 0.4047, 0.1016, 0.3133], ["O", 0.5604, 0.2477, 0.86], ["O", 0.2386, 0.0212, 0.2737], ["Ba", 0.5933, 0.9792, 0.5088], ["O", 0.4889, 0.3482, 0.6862], ["Ba", 0.0085, 0.2025, 0.5762], ["Ba", 0.9225, 0.276, 0.278], ["O", 0.7381, 0.5438, 0.6539], ["Be", 0.4688, 0.5209, 0.9681], ["O", 0.3604, 0.4798, 0.9863], ["Ba", 0.2007, 0.3133, 0.3399], ["Be", 0.5355, 0.2485, 0.7389], ["O", 0.5177, 0.5578, 0.3089], ["Ba", 0.6137, 0.2601, 0.4863], ["Ba", 0.359, 0.5489, 0.2076], ["Ba", 0.9205, 0.923, 0.634], ["O", 0.5718, 0.1632, 0.6683], ["O", 0.1735, 0.3607, 0.787], ["O", 0.8116, 0.2245, 0.5322], ["O", 0.6741, 0.0776, 0.9042], ["O", 0.3329, 0.0577, 0.764], ["Ba", 0.8209, 0.937, 0.339], ["O", 0.2999, 0.5567, 0.6012], ["Ba", 0.8522, 0.4178, 0.5434], ["O", 0.9207, 0.0682, 0.4555], ["Ba", 0.3623, 0.1908, 0.5963], ["O", 0.1469, 0.8486, 0.5337], ["Ba", 0.6169, 0.9429, 0.0721], ["Ba", 0.4663, 0.3133, 0.0638], ["Ba", 0.2285, 0.6764, 0.4401], ["Ba", 0.1653, 0.1495, 0.81], ["Be", 0.6584, 0.5361, 0.5623], ["Ba", 0.3138, 0.9217, 0.633], ["O", 0.0145, 0.3687, 0.4327], ["O", 0.5214, 0.9545, 0.2552], ["Ba", 0.844, 0.1187, 0.0073], ["Ba", 0.7553, 0.1579, 0.7362], ["Ba", 0.8965, 0.5705, 0.759], ["Ba", 0.3478, 0.8796, 0.2047], ["O", 0.6649, 0.4461, 0.488], ["O", 0.4823, 0.8457, 0.9636], ["O", 0.7313, 0.9603, 0.6927], ["O", 0.7104, 0.8281, 0.4567], ["O", 0.4117, 0.2966, 0.4211], ["O", 0.3577, 0.3486, 0.2212], ["O", 0.7909, 0.2647, 0.1284], ["O", 0.0209, 0.5712, 0.5649], ["O", 0.998, 0.3912, 0.9009], ["O", 0.8715, 0.9729, 0.8427], ["O", 0.979, 0.3506, 0.7171], ["Ba", 0.4509, 0.4768, 0.4905], ["Ba", 0.1337, 0.018, 0.4306], ["Be", 0.8187, 0.1296, 0.4649], ["O", 0.4098, 0.0418, 0.4962], ["Ba", 0.6578, 0.4591, 0.2468], ["O", 0.789, 0.993, 0.1531], ["O", 0.7155, 0.8433, 0.8717], ["O", 0.1848, 0.1847, 0.5134], ["Be", 0.4403, 0.3207, 0.3048], ["Ba", 0.6236, 0.6838, 0.957], ["Ba", 0.5478, 0.9614, 0.787], ["O", 0.2788, 0.7663, 0.7616], ["Be", 0.063, 0.3721, 0.8021], ["Be", 0.7664, 0.9325, 0.8084], ["O", 0.5405, 0.1311, 0.0418], ["O", 0.5577, 0.4957, 0.0455], ["O", 0.2492, 0.9242, 0.0337], ["O", 0.2499, 0.1924, 0.9926], ["O", 0.3555, 0.7205, 0.3156], ["O", 0.0134, 0.0563, 0.7207], ["O", 0.8019, 0.6091, 0.9299], ["Ba", 0.8489, 0.4321, 0.0386], ["Ba", 0.6964, 0.7531, 0.6392], ["O", 0.5134, 0.8419, 0.6403], ["O", 0.5489, 0.2945, 0.27], ["Be", 0.9721, 0.0334, 0.8333], ["O", 0.0863, 0.2601, 0.1822], ["Ba", 0.0048, 0.5413, 0.3461], ["O", 0.5729, 0.6164, 0.5552], ["Ba", 0.6398, 0.4342, 0.8104], ["Ba", 0.6628, 0.1506, 0.2107], ["Ba", 0.5456, 0.7312, 0.378], ["Ba", 0.1434, 0.4361, 0.5759], ["O", 0.7247, 0.0993, 0.4019], ["O", 0.9411, 0.7549, 0.7536], ["O", 0.4963, 0.5742, 0.8584], ["O", 0.1973, 0.5173, 0.3395], ["Ba", 0.433, 0.6756, 0.6912], ["Be", 0.9154, 0.3472, 0.8223], ["O", 0.0192, 0.0808, 0.9292], ["Ba", 0.1147, 0.7153, 0.6743], ["Ba", 0.1324, 0.0744, 0.1041], ["Be", 0.5949, 0.1558, 0.935]]}, "run_times": ["r²SCAN and HSE06 on the channel's crystal in our DFT code (4 atoms): 11 s on 16 vCPUs (Intel Xeon).", "melt and quench of the insulator on the channel with PET-MAD, 10 runs (277 atoms): 682 to 1,529 s each on 16 vCPUs (AMD EPYC, Intel Xeon).", "r²SCAN relaxation of the stack in our DFT code, 10 runs (367 atoms): 481 to 1,798 s each on 16 vCPUs (AMD EPYC, Intel Xeon).", "melt, quench and vibrations of the glass with PET-MAD, on its energy's gradient, 6 runs (100 atoms): 2,608 to 2,852 s each on 4 vCPUs (AMD EPYC).", "r²SCAN relaxation of the glass in our DFT code, 6 runs (100 atoms): 169 to 615 s each on 16 vCPUs (AMD EPYC).", "levels of the glass in our DFT code, once with HSE06 and twice with dielectric-dependent PBE0, 6 runs (100 atoms): 311 to 388 s each on 16 vCPUs (AMD EPYC)."]}